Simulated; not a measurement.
{"material": "amorphous As₃₈Ge₃₂Se₃₀", "family": "selector and phase-change alloys", "design": {"base": "Se", "second": "As", "second_percent": 38, "third": "Ge", "third_percent": 32, "fourth": null, "fourth_percent": 0}, "nominal_atomic_percent": {"As": 38.0, "Ge": 32.0, "Se": 30.0}, "method": "A learned potential (a NEP) cooled 6 melts of about 100 atoms (starting temperature 1200 K) at 0.7 K/ps, under 0.3 GPa, and another, PET-MAD, annealed them. r²SCAN+rVV10 then relaxed each glass's atoms and volume at 0 K. The melts were cooled under a load, which was chosen to bring six trial glasses near their measured densities. So fast a quench leaves more disorder than a real glass has, and the composition may really crystallise or unmix. VASP then calculated the cells in r²SCAN+rVV10 at one k-point, without spin. A cell counts as relaxed if no force is over 0.15 eV/Å. A learned potential proposes how the ions follow a strain or a field, and directions in which it slides are pinned. That can leave one cell's modulus a fifth too high. The moduli are Voigt's averages, an upper bound. Neighbours are counted within 0.4 Å of the sum of their covalent radii but not across four-membered rings, and their means are over the atoms. The mean bond length averages each kind of bond's median. The formation energy is from the elements' crystals and molecules, whose runs had their own cutoff and k-meshes, with no correction. The electrons' responses are plain r²SCAN's. The spectrum is of independent electrons on a finer mesh, with the empty bands raised by HSE06's shift. Tauc's line is fitted where α is 100,000 to 400,000 per cm. The index is at 1550 nm, from that spectrum alone. The index leaves out the defects' absorption, below the Tauc gap or under 0.25 eV in r²SCAN. A nearly gapless cell's index can be a fifth from the others'.", "check_against_measurements": {"summary": "Against measurements on chalcogenide films and glasses, this method's mean error, and its root-mean-square error in a change, were: density 3% low and 4% (32 cases, and 1 with no value); Young's modulus 14% low and 20% (32 cases); index 7% high and 11% (18 cases); dielectric constant κ 4% high and 24% (8 cases, and 2 with no value); Tauc gap 22% low and 29% (27 cases). Over amorphous materials of all sorts, they were 1% high and 2% for 50 bond lengths, and 1% high and 13% for 53 coordination numbers. Between like materials the Tauc gap did no better than predicting no change. There were too few cases to judge dielectric constant κ. No formation energy or thermal conductivity was compared.", "properties": {"density": {"bar": "met", "least_change_taken_as_resolved": "10%"}, "Young's modulus": {"bar": "missed, with an error in a change of 20%, against a bar of 13% and 44% for predicting no change", "least_change_taken_as_resolved": "22%"}, "refractive index": {"bar": "missed, with an error in a change of 11%, against a bar of 3.5% and 22% for predicting no change", "least_change_taken_as_resolved": "13%"}, "mean bond length": {"bar": "missed, with an error in a change of 2.7% among films, against a bar of 2% and 22% for predicting no change", "least_change_taken_as_resolved": "4%"}, "mean coordination number": {"bar": "missed, with an error in a change of 13% (15% among films), against a bar of 10% and 69% for predicting no change", "least_change_taken_as_resolved": "17%"}}, "failed": {"Tauc gap, between like materials": "an error in a change of 29%, against a bar of 9% and 24% for predicting no change"}}, "remarks": ["Tauc's line is fitted to the cells' mean r²SCAN spectrum of independent electrons, raised by that much, where α is 100,000 to 400,000 cm⁻¹."], "density_g_per_cm3": {"mean": 4.736, "standard_error": 0.029, "cells": 6}, "youngs_modulus_gpa": {"mean": 32.363, "standard_error": 0.591, "cells": 6}, "refractive_index": {"mean": 3.6, "standard_error": 0.056, "cells": 4}, "static_dielectric_constant": {"mean": 15.746, "standard_error": 1.83, "cells": 3}, "tauc_gap_ev": {"mean": 0.944, "standard_error": 0.047, "cells": 4}, "mean_coordination": {"mean": 3.02, "standard_error": 0.007, "cells": 6}, "mean_bond_length_angstrom": {"mean": 2.457, "standard_error": 0.002, "cells": 6}, "formation_energy_ev_per_atom": {"mean": -0.026, "standard_error": 0.004, "cells": 6}, "reuss_lower_bound_on_youngs_modulus_gpa": 30.464, "neighbours": {"As": {"As": {"number": 1.693, "median_distance_angstrom": 2.489}, "Ge": {"number": 1.184, "median_distance_angstrom": 2.484}, "Se": {"number": 0.175, "median_distance_angstrom": 2.417}}, "Ge": {"As": {"number": 1.406, "median_distance_angstrom": 2.484}, "Ge": {"number": 0.583, "median_distance_angstrom": 2.512}, "Se": {"number": 1.807, "median_distance_angstrom": 2.413}}, "Se": {"As": {"number": 0.222, "median_distance_angstrom": 2.417}, "Ge": {"number": 1.928, "median_distance_angstrom": 2.413}}}, "spectrum": {"note": "Near and below the gap it includes the defect states that so fast a quench leaves.", "photon_energy_ev": [0.4, 0.9, 1.4, 1.9, 2.4, 2.9, 3.4, 3.9], "epsilon_2": [0.0, 1.15, 3.676, 5.93, 8.394, 10.015, 11.373, 12.233]}, "notes_on_the_results": {"remarks": ["Cell 3 gave no response to a field. Its Born charges missed their sum rule by over 0.1 e an atom, as a stalled run's can, and it is left out.", "HSE06's highest filled and lowest empty levels at Γ, which may be a defect's, lie 0.79, 0.86, 0.53, 1.09 eV apart in the cells. It puts the six levels on each side of the gap 0.37 eV further apart, on average, than r²SCAN does.", "The cells' own indices are 3.751, 3.485, 3.587, 3.570, and those cells' mean density is 4.719 g/cm³."]}, "run_times": ["melt and quench on a learned NEP in LAMMPS, and an anneal on PET-MAD-S 1.6, 6 runs (100 atoms): 1,274 to 1,627 s each on 4 vCPUs (AMD EPYC).", "r²SCAN+rVV10 relaxation in VASP, 6 runs (100 atoms): 352 to 712 s each on 16 vCPUs (AMD EPYC, Intel Xeon).", "r²SCAN response to a field in VASP, 4 runs (100 atoms): 1,218 to 7,032 s each on 16 vCPUs (AMD EPYC, Intel Xeon).", "r²SCAN+rVV10 force constants in VASP, 3 runs (100 atoms): 343 to 606 s each on 16 vCPUs (AMD EPYC, Intel Xeon).", "r²SCAN+rVV10 elastic constants in VASP, 6 runs (100 atoms): 566 to 1,268 s each on 16 vCPUs (AMD EPYC, Intel Xeon).", "HSE06 levels in VASP, 4 runs (100 atoms): 177 to 228 s each on 16 vCPUs (AMD EPYC).", "r²SCAN optical spectrum in VASP, 4 runs (100 atoms): 362 to 687 s each on 16 vCPUs (AMD EPYC)."]}